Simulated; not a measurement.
{"formula": "Sr5CaBr12", "space_group": "C2/m", "property": "electric field gradients and quadrupole couplings", "method": {"name": "r²SCAN+rVV10", "program": "dft", "known_error": "In our tests on 74 crystals, 83 quadrupole couplings of various elements lay typically 10% from the measured ones, and within 25% four times in five, though small ones can be far off."}, "notes": ["The gradients are for atoms at rest. Vzz is the tensor's principal value of largest size. A coupling is the size of eQVzz/h, for the isotope's tabulated quadrupole moment Q (Stone, IAEA, INDC(NDS)-0833, 2021). A site's number counts its element's sites in the structure's order.", "The remaining notes are on the crystal's structure and ground state.", "The gap of a halide in r²SCAN+rVV10 is typically 25 to 35% too narrow, by our tests."], "values": {"sites": {"Sr1": {"Vzz_1e21_V_per_m2": 2.65, "asymmetry": 0.25, "isotope": "87Sr", "quadrupole_coupling_size_MHz": 19.6, "highest_NQR_line_MHz": 3.24}, "Sr2": {"Vzz_1e21_V_per_m2": 2.64, "asymmetry": 0.12, "isotope": "87Sr", "quadrupole_coupling_size_MHz": 19.5, "highest_NQR_line_MHz": 3.24}, "Sr3": {"Vzz_1e21_V_per_m2": 3.55, "asymmetry": 0.0, "isotope": "87Sr", "quadrupole_coupling_size_MHz": 26.2, "highest_NQR_line_MHz": 4.36}, "Ca": {"Vzz_1e21_V_per_m2": 1.17, "asymmetry": 0.0, "isotope": "43Ca", "quadrupole_coupling_size_MHz": 1.15, "highest_NQR_line_MHz": 0.247}, "Br1": {"Vzz_1e21_V_per_m2": -3.97, "asymmetry": 0.63, "Vzz_axis": "at 61° to its shortest bond (to Ca)", "isotope": "79Br", "quadrupole_coupling_size_MHz": 29.6, "highest_NQR_line_MHz": 15.8}, "Br2": {"Vzz_1e21_V_per_m2": -2.71, "asymmetry": 0.07, "Vzz_axis": "at 59° to its shortest bond (to Sr)", "isotope": "79Br", "quadrupole_coupling_size_MHz": 20.3, "highest_NQR_line_MHz": 10.1}, "Br3": {"Vzz_1e21_V_per_m2": -3.98, "asymmetry": 0.62, "Vzz_axis": "at 61° to its shortest bond (to Ca)", "isotope": "79Br", "quadrupole_coupling_size_MHz": 29.7, "highest_NQR_line_MHz": 15.8}, "Br4": {"Vzz_1e21_V_per_m2": -1.81, "asymmetry": 0.1, "Vzz_axis": "at 58° to its shortest bond (to Sr)", "isotope": "79Br", "quadrupole_coupling_size_MHz": 13.5, "highest_NQR_line_MHz": 6.75}}}, "structure": {"cell": {"a": 7.813, "b": 13.532, "c": 12.4, "beta": 102.13}, "sites": [["Sr", "2a", 0, 0, 0], ["Sr", "4g", 0, 0.3332, 0], ["Sr", "4h", 0, 0.1667, 0.5], ["Ca", "2d", 0, 0.5, 0.5], ["Br", "4i", 0.2221, 0, 0.6249], ["Br", "4i", 0.3759, 0, 0.1283], ["Br", "8j", 0.2014, 0.3402, 0.6248], ["Br", "8j", 0.1229, 0.1668, 0.8692]], "relaxed_in": "r²SCAN+rVV10", "starting_structure": "a calculated one from the Alexandria database"}, "ground_state": {"method": "r²SCAN+rVV10", "program": "dft", "energy_above_hull_meV_per_atom": 53, "magnetic_order": "none"}, "notes_on_the_results": {"notes": ["By Löwdin's projections, Br1's p orbital along the axis of Vzz holds 1.84 electrons, and the two across it 1.81 each on average; Br2's p orbital along the axis of Vzz holds 1.82 electrons, and the two across it 1.80 each on average; Br3's p orbital along the axis of Vzz holds 1.84 electrons, and the two across it 1.81 each on average. These counts move charge from anions to cations, so they compare only between sites with like neighbours, and to about 0.03 electron. In our tests an imbalance of under 0.2 electron followed the gradient poorly."]}, "run_times": {"this_property": ["r²SCAN+rVV10 single point with electric field gradients (18 atoms, 63 k-points): 18 s on 16 vCPUs (Intel Xeon).", "r²SCAN+rVV10 single point (18 atoms, 63 k-points): 29 s on 16 vCPUs (Intel Xeon).", "Together these used 13 vCPU-minutes."]}}